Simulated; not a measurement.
{"material": "amorphous Si oxynitride with 49% N", "nominal_atomic_percent": {"N": 30.2, "O": 31.43, "Si": 38.37}, "how_its_cells_were_made": "The learned potential PET-MAD-S 1.6 cooled 6 melts of about 99 atoms (starting temperature 4000 to 4300 K) at 87 to 95 K/ps, with its pressure corrected to DFT's, to 45% of their starting temperature, and then to 300 K in a few ps. VASP, in r²SCAN+rVV10 without spin, then relaxed each glass's atoms and volume at 0 K. Springs kept the hot anions from pairing. So fast a quench leaves more disorder than a real glass has, and the composition may really crystallise or unmix.", "cell": "Number 2 of 6. One cell's values scatter about the glass's.", "atoms_in_the_cell": {"N": 30, "O": 31, "Si": 38}, "structure": {"method": "A learned potential's quench, last relaxed in r²SCAN+rVV10 by our DFT code.", "cubic_cell_side_angstrom": 10.641, "positions_angstrom": {"N": [[9.83, 8.26, 5.99], [1.04, 5.54, 2.31], [5.23, 2.95, 0.34], [8.67, 7.64, 8.45], [0.43, 0.75, 10.29], [10.09, 10.08, 8.31], [3.38, 7.18, 2.65], [8.16, 5.85, 5.67], [2.01, 2.46, 2.24], [9.71, 3.56, 6.37], [6.75, 9.06, 2.36], [6.36, 1.42, 6.38], [10.25, 8.6, 10.57], [0.38, 2.0, 7.72], [5.52, 0.04, 10.59], [9.12, 7.29, 3.37], [10.45, 6.14, 10.27], [3.43, 8.0, 7.55], [5.51, 10.43, 4.48], [6.56, 9.74, 7.96], [2.16, 7.64, 0.5], [6.07, 6.82, 7.21], [1.07, 7.85, 3.97], [3.51, 3.56, 4.6], [5.32, 1.67, 8.52], [7.91, 0.31, 4.16], [6.53, 8.06, 9.73], [3.15, 4.88, 1.11], [3.89, 9.87, 2.24], [1.06, 3.49, 0.14]], "O": [[8.23, 7.3, 0.86], [3.06, 1.5, 10.41], [1.55, 9.54, 6.14], [5.31, 3.95, 2.49], [5.75, 5.75, 0.72], [9.53, 3.91, 9.19], [9.77, 1.69, 2.63], [3.5, 8.79, 4.69], [4.49, 6.27, 9.31], [9.51, 4.14, 1.27], [10.59, 10.37, 4.28], [1.75, 4.13, 6.6], [5.71, 5.1, 4.96], [3.05, 0.84, 4.24], [7.59, 2.66, 1.71], [9.26, 9.72, 2.17], [1.09, 2.36, 4.87], [8.08, 2.15, 8.23], [10.55, 5.46, 4.67], [6.64, 4.08, 7.21], [8.18, 10.31, 10.28], [0.78, 7.74, 8.37], [2.18, 10.45, 8.37], [4.07, 10.5, 6.77], [4.01, 5.21, 7.03], [7.27, 8.32, 4.98], [2.77, 6.14, 5.04], [8.74, 3.83, 3.81], [6.19, 2.6, 4.14], [5.64, 1.05, 2.25], [4.7, 8.2, 0.62]], "Si": [[0.09, 6.52, 3.43], [6.71, 9.82, 9.7], [0.45, 9.04, 5.07], [6.55, 1.15, 4.78], [4.7, 1.55, 10.09], [2.84, 9.46, 7.21], [10.31, 4.44, 10.49], [5.5, 10.15, 1.61], [2.39, 6.32, 1.59], [0.85, 7.55, 10.02], [4.75, 4.5, 0.92], [6.98, 7.99, 8.08], [6.86, 9.55, 4.0], [9.49, 2.88, 7.95], [4.35, 6.7, 7.72], [10.04, 8.44, 7.71], [2.72, 7.47, 4.18], [9.81, 10.15, 10.03], [1.57, 1.85, 0.4], [0.75, 0.53, 8.51], [3.39, 8.43, 1.5], [3.01, 4.77, 5.84], [6.04, 2.51, 1.78], [5.14, 3.84, 4.17], [0.68, 2.95, 6.32], [1.73, 4.03, 1.62], [9.39, 0.25, 3.31], [5.49, 0.31, 7.36], [8.62, 7.4, 5.06], [2.42, 2.28, 3.93], [6.6, 2.51, 7.65], [3.93, 10.17, 3.95], [8.97, 3.1, 2.38], [9.14, 7.33, 10.15], [9.24, 4.63, 5.15], [5.41, 7.04, 10.39], [8.37, 8.32, 2.12], [6.61, 5.47, 6.32]]}}, "density": {"method": "The volume that VASP's r²SCAN+rVV10 gave after the learned potential's quench.", "known_error": "It was 4% from the measured density (root mean square) in 45 oxide glasses and dense films.", "g_per_cm3": 2.73}, "thermal_conductivity": {"method": "Calculated by the harmonic theory of Allen and Feldman, in r²SCAN+rVV10 without spin, by our plane-wave PAW DFT code. That relaxed the cell's atoms again at its volume, to 0.003 eV/Å, and found its force constants by perturbation theory, at 500 eV and Γ. They were interpolated to 4×4×4 wavevectors, with the long-ranged forces of the Born charges. A mode's diffusivity sums its couplings to the others by the heat flux, and we gave that sum's delta function a Gaussian's standard deviation of 1.7 meV, which is four spacings of the lower half of the modes. The modes have Bose–Einstein statistics, and the structure is frozen at every temperature. Anharmonicity, the long free paths of sound waves, any electrons' heat and a film's interfaces are left out.", "known_error": "It usually reads low, and it failed its check on films. For about 55 bulk oxide glasses at room temperature, it gave a median 0.8 of the measured value, and 0.65 to 1.1 for eight in ten. About a quarter of those were measured as diffusivities, which we multiplied by our own heat capacities. For 19 oxide and nitride films the median was 0.8 too, but that range was 0.5 to 1.6, and it predicted the changes between one laboratory's films no better than assuming none. In–Zn and In–Ga–Zn oxides read 0.45 to 0.75, and no oxide of Hf or Zr could be checked. Other temperatures are nearly unchecked, and the cold values can be much lower still, as Si₃N₄'s was at 100 K.", "cautions": ["Some of these results are doubtful; see the notes after them."], "at_300_k_w_per_m_k": 1.22, "along_x_y_and_z_at_300_k_w_per_m_k": [1.21, 1.32, 1.14], "by_temperature_w_per_m_k": {"100 K": 0.497, "150 K": 0.765, "200 K": 0.964, "250 K": 1.11, "300 K": 1.22, "400 K": 1.38, "500 K": 1.47, "600 K": 1.53}, "notes_on_the_results": {"cautions": ["In this cell, halving or doubling the Gaussian changes the value at 100 K by 11%."]}}, "dielectric_response": {"method": "Perturbation theory in r²SCAN+rVV10 by our DFT code, on a shifted 2×2×2 mesh, with the ions' part from the harmonic modes at Γ. One soft mode can dominate that part in a cell.", "known_error": "These weren't themselves checked against measurements. In 356 oxide cells both constants were a median 2% above those of a method in VASP, whose static constant erred by about 25% against measured oxides. That one was 1.6 to 1.8 times too high for five of nine films with much La or Zr, and only 0.4 to 0.6 of the four highest measured constants, those of Nb₂O₅, SrTa₂O₆, LaLuO₃ and a bismuth borate.", "electronic_dielectric_constant": 3.08, "static_dielectric_constant": 6.28, "mean_born_charges_e": {"N": -2.2, "O": -1.89, "Si": 3.28}}, "run_times": ["r²SCAN+rVV10 relaxation, perturbation theory with a field and Allen–Feldman sums in our DFT code (99 atoms): 432 s on 16 vCPUs (AMD EPYC)."]}